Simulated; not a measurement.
{"material": "amorphous Zr₀.₆Zn₀.₄O₁.₆ on Si", "family": "amorphous insulators on silicon, germanium and other cubic channels", "design": {"channel": "Si", "host": "Zr", "guest": "Zn", "share": 0.4, "nitrogen": 0}, "what": "one periodic stack of amorphous Zr₀.₆Zn₀.₄O₁.₆ and Si(001), with two interfaces", "formula": "Zn18Zr27O88Si88", "method": "A stack is periodic, with two abrupt interfaces on Si(001), and has no native oxide, interlayer, hydrogen or fixed charge. The insulator has just enough extra anions to take the electrons of the faces' cut bonds. The insulator was melted and quenched between the faces by the learned potential PET-MAD, with every mass set to 25 u, under restraints that keep the channel whole, its back bonds free of anions, the anions apart and the film unpolarised. Then r²SCAN relaxed it for up to about eight steps at one k-point, with the channel's inner planes held, and lined up the two sides by the potentials at their atoms. The insulator's edges are medians over 6 cells of the glass alone, which PET-MAD quenched and r²SCAN relaxed. They are from PBE0 with 1/ε∞ of exact exchange, in one snapshot of PET-MAD's zero-point and 300 K vibrations. The channel's edges are HSE06's at r²SCAN's lattice, with the valence edge raised as spin–orbit coupling raises r²SCAN's. The code is our DFT code, but for the channel's lattice and spin–orbit shift and the glass's ε∞, which are VASP's.", "check_against_measurements": {"summary": "This method failed its check, against internal photoemission from one group on 12 channels and photoemission from seven groups on silicon. Between channels, a change in the insulator's conduction edge over the channel's valence edge was 0.68 eV off (root mean square), where 0.5 was allowed and predicting no change gives 0.70. A change of insulator was 0.69 eV off for electrons, against 0.64, and 0.87 for holes, against 0.92. Without silica, both were about twice as far off as predicting no change. Against internal photoemission, the conduction edges of insulators other than silica lay 0.5 eV too low on silicon, on average, and 0.5 eV too high on germanium. Barriers for holes were 0.7 eV too high on average, and Al₂O₃'s and HfO₂'s on silicon 0.9 to 2.3 eV too high. Nine of the alloy channels weren't compared, SiGe among them. The channel's gap, which the barrier for electrons subtracts, is unchecked, as are the density, the permittivity and the bonds.", "properties": {}}, "caveats": ["The potential feels no long-range field, and it sets where the ions near the interface end up, and so the interface's dipole. Melting eight pairs again in r²SCAN moved their mean barriers by up to 0.7 eV, and the standard errors leave that out.", "A stack has a gap if r²SCAN gives it over 0.3 eV at its one k-point. The others are averaged in, and the mean is unsound if they are the majority.", "By our own rule, a cell is partly crystallised if its cations' strongest Bragg peak is over half a perfect crystal's. Glassy ones have 0.15 to 0.4 of it, and some lie between.", "The hybrid's gaps of these glasses can miss those of real films by about 2 eV either way. Silica's is 9.9 eV against a measured 8.9 (Afanas'ev and Stesmans, 2000)."], "why_null": "On silicon, melts by this potential put the conduction edges of Al₂O₃, AlN and ZrO₂ 0.9 to 1.7 eV below those from internal photoemission, so such melts' barriers are left null where the cations are mostly Al or mostly Zr.", "against_photoemission": "This very pair wasn't compared. In the check's ZrO₂ on Si, the insulator's conduction edge over the channel's valence edge is 0.57 eV below the median of 3 series of measurements (whose values span 1.0 eV), and the barrier for holes is 0.30 eV above the median of 3 series of measurements (whose values span 0.6 eV). This design may miss by another amount.", "this_stack": {"electron_barrier_ev": null, "hole_barrier_ev": null, "r2scan_gap_at_one_k_point_ev": 1.222}, "mean_of_all_stacks": {"electron_barrier_ev": null, "hole_barrier_ev": null, "percent_with_a_gap": 100.0}, "partly_crystallised": false, "strongest_bragg_peak_of_the_cations": 0.227, "mean_atom_of_the_channel_faces": {"bonds_to_insulator_anions": 2.0, "bonds_to_insulator_cations": 0.0, "bonds_along_the_face": 0.0, "share_with_under_four_bonds": 0.0}, "largest_force_left_ev_angstrom": 0.055, "quench_ps": 14.4, "structure_from_learned_potential": {"lattice_angstrom": [[10.88, 0.0, 0.0], [0.0, 10.88, 0.0], [0.0, 0.0, 30.811]], "sites_fractional": [["Si", 0.9708, 0.9812, 0.4446], ["Si", 0.2715, 0.2781, 0.4396], ["Si", 0.0311, 0.5138, 0.4374], ["Si", 0.2253, 0.7348, 0.4398], ["Si", 0.5334, 0.0156, 0.4406], ["Si", 0.7323, 0.2322, 0.4483], ["Si", 0.4715, 0.4941, 0.4427], ["Si", 0.7704, 0.7662, 0.442], ["Si", 0.1336, 0.3764, 0.3921], ["Si", 0.3795, 0.1238, 0.4005], ["Si", 0.1189, 0.8815, 0.3991], ["Si", 0.3731, 0.6327, 0.3962], ["Si", 0.6264, 0.381, 0.4037], ["Si", 0.8743, 0.1313, 0.401], ["Si", 0.6334, 0.8746, 0.3959], ["Si", 0.8775, 0.6226, 0.3989], ["Si", 0.9998, 0.2491, 0.3537], ["Si", 0.2509, 0.0025, 0.3552], ["Si", 0.9997, 0.7505, 0.3538], ["Si", 0.2548, 0.5054, 0.3506], ["Si", 0.5029, 0.2533, 0.3557], ["Si", 0.7554, 0.0044, 0.3533], ["Si", 0.5027, 0.7534, 0.3532], ["Si", 0.7493, 0.4994, 0.3555], ["Si", 0.125, 0.125, 0.309], ["Si", 0.375, 0.375, 0.309], ["Si", 0.125, 0.625, 0.309], ["Si", 0.375, 0.875, 0.309], ["Si", 0.625, 0.125, 0.309], ["Si", 0.875, 0.375, 0.309], ["Si", 0.625, 0.625, 0.309], ["Si", 0.875, 0.875, 0.309], ["Si", 0.0, 0.0, 0.2648], ["Si", 0.25, 0.25, 0.2648], ["Si", 0.0, 0.5, 0.2648], ["Si", 0.25, 0.75, 0.2648], ["Si", 0.5, 0.0, 0.2648], ["Si", 0.75, 0.25, 0.2648], ["Si", 0.5, 0.5, 0.2648], ["Si", 0.75, 0.75, 0.2648], ["Si", 0.125, 0.375, 0.2207], ["Si", 0.375, 0.125, 0.2207], ["Si", 0.125, 0.875, 0.2207], ["Si", 0.375, 0.625, 0.2207], ["Si", 0.625, 0.375, 0.2207], ["Si", 0.875, 0.125, 0.2207], ["Si", 0.625, 0.875, 0.2207], ["Si", 0.875, 0.625, 0.2207], ["Si", 0.0, 0.25, 0.1766], ["Si", 0.25, 0.0, 0.1766], ["Si", 0.0, 0.75, 0.1766], ["Si", 0.25, 0.5, 0.1766], ["Si", 0.5, 0.25, 0.1766], ["Si", 0.75, 0.0, 0.1766], ["Si", 0.5, 0.75, 0.1766], ["Si", 0.75, 0.5, 0.1766], ["Si", 0.125, 0.125, 0.1324], ["Si", 0.375, 0.375, 0.1324], ["Si", 0.125, 0.625, 0.1324], ["Si", 0.375, 0.875, 0.1324], ["Si", 0.625, 0.125, 0.1324], ["Si", 0.875, 0.375, 0.1324], ["Si", 0.625, 0.625, 0.1324], ["Si", 0.875, 0.875, 0.1324], ["Si", 0.9988, 0.0044, 0.0854], ["Si", 0.247, 0.2494, 0.0896], ["Si", 0.0019, 0.5019, 0.0908], ["Si", 0.2495, 0.7492, 0.0841], ["Si", 0.5055, 0.9958, 0.0889], ["Si", 0.7472, 0.2476, 0.0867], ["Si", 0.496, 0.5083, 0.0863], ["Si", 0.7471, 0.7498, 0.0886], ["Si", 0.1218, 0.3777, 0.0467], ["Si", 0.3762, 0.1222, 0.0491], ["Si", 0.1274, 0.8823, 0.04], ["Si", 0.3756, 0.6271, 0.0347], ["Si", 0.6228, 0.3806, 0.0447], ["Si", 0.865, 0.1218, 0.0383], ["Si", 0.6229, 0.8691, 0.042], ["Si", 0.884, 0.6309, 0.0484], ["Si", 0.9741, 0.2805, 0.0028], ["Si", 0.278, 0.995, 0.9988], ["Si", 0.9842, 0.7661, 0.9992], ["Si", 0.2621, 0.468, 0.9973], ["Si", 0.4741, 0.2661, 0.0064], ["Si", 0.7631, 0.9628, 0.9937], ["Si", 0.4833, 0.7816, 0.9894], ["Si", 0.7743, 0.4929, 0.0065], ["O", 0.4974, 0.0727, 0.8824], ["O", 0.4145, 0.5415, 0.6789], ["O", 0.1272, 0.2304, 0.57], ["O", 0.7565, 0.6749, 0.5837], ["O", 0.3752, 0.3115, 0.8875], ["O", 0.7953, 0.9373, 0.6002], ["Zr", 0.1307, 0.3794, 0.5258], ["O", 0.8738, 0.3907, 0.9838], ["O", 0.2472, 0.1899, 0.8007], ["O", 0.0455, 0.6915, 0.9608], ["Zn", 0.701, 0.0693, 0.7133], ["O", 0.4922, 0.8531, 0.8409], ["O", 0.9542, 0.4481, 0.6806], ["O", 0.7154, 0.7851, 0.7656], ["Zn", 0.6413, 0.1071, 0.8113], ["Zr", 0.2252, 0.2638, 0.9233], ["Zr", 0.5989, 0.7235, 0.8091], ["O", 0.4755, 0.0858, 0.789], ["Zr", 0.1094, 0.5896, 0.6812], ["O", 0.5542, 0.7976, 0.6524], ["O", 0.6897, 0.982, 0.9486], ["O", 0.7186, 0.5793, 0.9689], ["Zn", 0.1506, 0.1505, 0.7101], ["O", 0.4898, 0.5687, 0.4887], ["O", 0.2577, 0.0074, 0.7082], ["Zn", 0.9995, 0.1113, 0.5441], ["O", 0.2226, 0.5315, 0.5414], ["Zn", 0.1507, 0.9726, 0.9086], ["O", 0.4154, 0.4265, 0.7894], ["O", 0.0084, 0.4372, 0.4817], ["O", 0.8915, 0.1915, 0.5858], ["O", 0.6544, 0.4583, 0.5485], ["Zn", 0.8735, 0.8147, 0.5679], ["O", 0.231, 0.7305, 0.6926], ["O", 0.6175, 0.287, 0.8373], ["O", 0.2321, 0.9907, 0.5453], ["O", 0.688, 0.5312, 0.6733], ["O", 0.4477, 0.6973, 0.7755], ["O", 0.0185, 0.9338, 0.7378], ["O", 0.0157, 0.6706, 0.7324], ["O", 0.5308, 0.3146, 0.6632], ["Zr", 0.2654, 0.354, 0.7691], ["Zr", 0.7593, 0.3984, 0.81], ["O", 0.2222, 0.4768, 0.7196], ["O", 0.4201, 0.6158, 0.8625], ["Zr", 0.6773, 0.592, 0.9071], ["O", 0.2652, 0.7831, 0.4895], ["O", 0.8987, 0.5079, 0.7869], ["Zn", 0.3489, 0.6245, 0.732], ["Zn", 0.4115, 0.0791, 0.7312], ["O", 0.0358, 0.2506, 0.9558], ["O", 0.9944, 0.0628, 0.8231], ["O", 0.0467, 0.9906, 0.5993], ["O", 0.2314, 0.077, 0.9572], ["Zr", 0.8987, 0.9219, 0.8485], ["Zr", 0.0781, 0.2318, 0.8298], ["O", 0.3777, 0.89, 0.9819], ["O", 0.2815, 0.8946, 0.8764], ["O", 0.8044, 0.3905, 0.6199], ["O", 0.8922, 0.2971, 0.8409], ["Zr", 0.2118, 0.0835, 0.6025], ["Zr", 0.0491, 0.6157, 0.8037], ["Zr", 0.875, 0.8021, 0.7343], ["Zn", 0.9368, 0.0853, 0.7621], ["Zn", 0.717, 0.849, 0.6491], ["Zn", 0.3616, 0.9407, 0.5131], ["O", 0.827, 0.7213, 0.6771], ["O", 0.7983, 0.189, 0.6698], ["Zn", 0.1128, 0.8755, 0.5229], ["O", 0.0206, 0.0173, 0.4934], ["O", 0.0691, 0.1676, 0.6534], ["O", 0.6277, 0.1255, 0.4546], ["O", 0.7659, 0.0774, 0.7687], ["O", 0.9901, 0.9168, 0.8998], ["Zn", 0.9439, 0.3867, 0.7406], ["O", 0.0053, 0.7505, 0.5382], ["O", 0.0179, 0.6388, 0.6266], ["O", 0.1697, 0.4294, 0.6391], ["O", 0.5452, 0.7569, 0.9416], ["O", 0.208, 0.475, 0.9476], ["Zn", 0.3461, 0.6425, 0.5218], ["Zr", 0.906, 0.3422, 0.908], ["Zr", 0.5904, 0.2326, 0.9042], ["O", 0.0379, 0.2345, 0.7521], ["O", 0.8249, 0.9512, 0.6889], ["O", 0.7255, 0.9945, 0.8562], ["Zr", 0.1867, 0.8587, 0.7393], ["O", 0.1253, 0.4221, 0.804], ["Zr", 0.4673, 0.4449, 0.8513], ["O", 0.3331, 0.2281, 0.6228], ["O", 0.8736, 0.8623, 0.986], ["O", 0.7676, 0.232, 0.9164], ["O", 0.3512, 0.3438, 0.9869], ["Zr", 0.7046, 0.349, 0.6811], ["O", 0.2074, 0.693, 0.7806], ["O", 0.129, 0.6233, 0.4506], ["O", 0.9945, 0.436, 0.5695], ["O", 0.2015, 0.2502, 0.4849], ["O", 0.3121, 0.2515, 0.7137], ["O", 0.7464, 0.3503, 0.7459], ["Zr", 0.3483, 0.046, 0.8359], ["O", 0.1954, 0.1327, 0.8763], ["Zr", 0.0039, 0.3338, 0.6244], ["O", 0.6162, 0.1902, 0.5832], ["Zr", 0.313, 0.7525, 0.8348], ["O", 0.3725, 0.3844, 0.4536], ["Zn", 0.4548, 0.8384, 0.6046], ["O", 0.7806, 0.2637, 0.4971], ["O", 0.279, 0.9155, 0.7931], ["Zr", 0.7414, 0.3017, 0.5603], ["Zr", 0.5991, 0.9097, 0.8957], ["O", 0.9444, 0.7768, 0.8072], ["O", 0.5809, 0.4325, 0.907], ["O", 0.1479, 0.6557, 0.8596], ["O", 0.6988, 0.7539, 0.872], ["Zn", 0.5516, 0.6358, 0.6683], ["Zn", 0.0717, 0.6102, 0.5663], ["O", 0.4718, 0.7199, 0.5595], ["Zr", 0.6256, 0.6307, 0.5351], ["O", 0.3893, 0.9991, 0.6104], ["Zn", 0.1321, 0.6127, 0.9178], ["O", 0.5443, 0.0689, 0.6874], ["O", 0.8335, 0.5031, 0.8909], ["Zr", 0.3338, 0.3801, 0.6667], ["O", 0.5311, 0.2041, 0.9641], ["O", 0.8683, 0.8747, 0.4551], ["O", 0.5007, 0.9397, 0.4838], ["O", 0.6406, 0.54, 0.8286], ["Zr", 0.8337, 0.5834, 0.6342], ["O", 0.0904, 0.3392, 0.8852], ["Zr", 0.8997, 0.0532, 0.6366], ["Zr", 0.4998, 0.1451, 0.6302], ["O", 0.7181, 0.7097, 0.4872]]}, "structure_after_r2scan": {"lattice_angstrom": [[10.88, 0.0, 0.0], [0.0, 10.88, 0.0], [0.0, 0.0, 30.811]], "sites_fractional": [["Si", 0.9699, 0.9771, 0.4431], ["Si", 0.2712, 0.2762, 0.4389], ["Si", 0.0311, 0.5116, 0.4372], ["Si", 0.2251, 0.7313, 0.4388], ["Si", 0.5329, 0.014, 0.4399], ["Si", 0.7318, 0.2288, 0.4472], ["Si", 0.4715, 0.4898, 0.4411], ["Si", 0.7699, 0.7639, 0.4426], ["Si", 0.1325, 0.3744, 0.3922], ["Si", 0.3785, 0.1218, 0.4006], ["Si", 0.1188, 0.879, 0.3986], ["Si", 0.3738, 0.6308, 0.3957], ["Si", 0.6274, 0.3789, 0.4034], ["Si", 0.8742, 0.1291, 0.4006], ["Si", 0.6331, 0.8719, 0.3963], ["Si", 0.8766, 0.6205, 0.3997], ["Si", 0.9992, 0.2482, 0.3533], ["Si", 0.2505, 0.0016, 0.3548], ["Si", 0.9983, 0.7482, 0.3537], ["Si", 0.2535, 0.5039, 0.3506], ["Si", 0.5022, 0.252, 0.3555], ["Si", 0.7542, 0.0023, 0.3531], ["Si", 0.5026, 0.7528, 0.3528], ["Si", 0.7493, 0.4989, 0.3551], ["Si", 0.125, 0.125, 0.309], ["Si", 0.375, 0.375, 0.309], ["Si", 0.125, 0.625, 0.309], ["Si", 0.375, 0.875, 0.309], ["Si", 0.625, 0.125, 0.309], ["Si", 0.875, 0.375, 0.309], ["Si", 0.625, 0.625, 0.309], ["Si", 0.875, 0.875, 0.309], ["Si", 0.0, 0.0, 0.2648], ["Si", 0.25, 0.25, 0.2648], ["Si", 0.0, 0.5, 0.2648], ["Si", 0.25, 0.75, 0.2648], ["Si", 0.5, 0.0, 0.2648], ["Si", 0.75, 0.25, 0.2648], ["Si", 0.5, 0.5, 0.2648], ["Si", 0.75, 0.75, 0.2648], ["Si", 0.125, 0.375, 0.2207], ["Si", 0.375, 0.125, 0.2207], ["Si", 0.125, 0.875, 0.2207], ["Si", 0.375, 0.625, 0.2207], ["Si", 0.625, 0.375, 0.2207], ["Si", 0.875, 0.125, 0.2207], ["Si", 0.625, 0.875, 0.2207], ["Si", 0.875, 0.625, 0.2207], ["Si", 0.0, 0.25, 0.1766], ["Si", 0.25, 0.0, 0.1766], ["Si", 0.0, 0.75, 0.1766], ["Si", 0.25, 0.5, 0.1766], ["Si", 0.5, 0.25, 0.1766], ["Si", 0.75, 0.0, 0.1766], ["Si", 0.5, 0.75, 0.1766], ["Si", 0.75, 0.5, 0.1766], ["Si", 0.125, 0.125, 0.1324], ["Si", 0.375, 0.375, 0.1324], ["Si", 0.125, 0.625, 0.1324], ["Si", 0.375, 0.875, 0.1324], ["Si", 0.625, 0.125, 0.1324], ["Si", 0.875, 0.375, 0.1324], ["Si", 0.625, 0.625, 0.1324], ["Si", 0.875, 0.875, 0.1324], ["Si", 0.9975, 0.0042, 0.0859], ["Si", 0.2479, 0.249, 0.0899], ["Si", 0.0016, 0.5023, 0.0905], ["Si", 0.249, 0.7486, 0.0843], ["Si", 0.5055, 0.9956, 0.089], ["Si", 0.7473, 0.2466, 0.0867], ["Si", 0.4964, 0.5068, 0.0863], ["Si", 0.7474, 0.7492, 0.0884], ["Si", 0.1224, 0.3762, 0.047], ["Si", 0.3767, 0.1222, 0.049], ["Si", 0.1243, 0.8816, 0.041], ["Si", 0.3739, 0.6241, 0.0347], ["Si", 0.6225, 0.3784, 0.0445], ["Si", 0.8637, 0.1193, 0.0381], ["Si", 0.6224, 0.8692, 0.042], ["Si", 0.8828, 0.6295, 0.0473], ["Si", 0.9759, 0.2772, 0.004], ["Si", 0.2752, 0.9932, 0.0005], ["Si", 0.9825, 0.7671, 0.999], ["Si", 0.261, 0.4631, 0.9972], ["Si", 0.4755, 0.2637, 0.0056], ["Si", 0.7604, 0.9618, 0.9931], ["Si", 0.48, 0.7809, 0.9918], ["Si", 0.7746, 0.4883, 0.0063], ["O", 0.4994, 0.0565, 0.8822], ["O", 0.4164, 0.5291, 0.6758], ["O", 0.1262, 0.2229, 0.5694], ["O", 0.7593, 0.6636, 0.5831], ["O", 0.3718, 0.3034, 0.8869], ["O", 0.7945, 0.9246, 0.5976], ["Zr", 0.1308, 0.3753, 0.5254], ["O", 0.876, 0.3863, 0.984], ["O", 0.2503, 0.1739, 0.7995], ["O", 0.049, 0.6964, 0.9605], ["Zn", 0.704, 0.0517, 0.7114], ["O", 0.4943, 0.8371, 0.8402], ["O", 0.9583, 0.4345, 0.6801], ["O", 0.7168, 0.7638, 0.765], ["Zn", 0.6441, 0.0854, 0.8105], ["Zr", 0.2274, 0.2536, 0.9239], ["Zr", 0.5998, 0.7055, 0.8089], ["O", 0.4774, 0.0684, 0.7883], ["Zr", 0.113, 0.5744, 0.6813], ["O", 0.5577, 0.7856, 0.6506], ["O", 0.6859, 0.9836, 0.9476], ["O", 0.7168, 0.5693, 0.9673], ["Zn", 0.1522, 0.1372, 0.7098], ["O", 0.4928, 0.5631, 0.4875], ["O", 0.2576, 0.9926, 0.7089], ["Zn", 0.9997, 0.1046, 0.5419], ["O", 0.223, 0.5271, 0.5413], ["Zn", 0.1547, 0.9616, 0.9091], ["O", 0.4258, 0.4034, 0.7899], ["O", 0.0085, 0.4371, 0.4824], ["O", 0.8919, 0.1796, 0.5843], ["O", 0.6546, 0.448, 0.5497], ["Zn", 0.8671, 0.804, 0.5626], ["O", 0.2336, 0.7162, 0.6926], ["O", 0.627, 0.263, 0.8373], ["O", 0.2304, 0.986, 0.5435], ["O", 0.6891, 0.5155, 0.6703], ["O", 0.4492, 0.6794, 0.7748], ["O", 0.0182, 0.9175, 0.7379], ["O", 0.0166, 0.6555, 0.7318], ["O", 0.5315, 0.2996, 0.6629], ["Zr", 0.2725, 0.3391, 0.7692], ["Zr", 0.7631, 0.3785, 0.8086], ["O", 0.2301, 0.4631, 0.7196], ["O", 0.4259, 0.599, 0.8607], ["Zr", 0.6908, 0.5709, 0.9047], ["O", 0.267, 0.779, 0.4886], ["O", 0.9026, 0.4903, 0.7864], ["Zn", 0.3533, 0.6111, 0.73], ["Zn", 0.4127, 0.0633, 0.7306], ["O", 0.0388, 0.2457, 0.9568], ["O", 0.9953, 0.0494, 0.8223], ["O", 0.0468, 0.9791, 0.5971], ["O", 0.2304, 0.0705, 0.9572], ["Zr", 0.9012, 0.9083, 0.8481], ["Zr", 0.0821, 0.2166, 0.8293], ["O", 0.3734, 0.8877, 0.984], ["O", 0.2834, 0.8802, 0.876], ["O", 0.8082, 0.3758, 0.6198], ["O", 0.8967, 0.2841, 0.8408], ["Zr", 0.2107, 0.0737, 0.6011], ["Zr", 0.0506, 0.6009, 0.8039], ["Zr", 0.8752, 0.7859, 0.7337], ["Zn", 0.9376, 0.0709, 0.7615], ["Zn", 0.7222, 0.8314, 0.6467], ["Zn", 0.3581, 0.9409, 0.51], ["O", 0.8279, 0.7036, 0.6762], ["O", 0.7942, 0.1719, 0.6676], ["Zn", 0.1122, 0.8687, 0.521], ["O", 0.0243, 0.0128, 0.4915], ["O", 0.0697, 0.1531, 0.6528], ["O", 0.6255, 0.1246, 0.4547], ["O", 0.7672, 0.0497, 0.7674], ["O", 0.9942, 0.9058, 0.8989], ["Zn", 0.9479, 0.3718, 0.7399], ["O", 0.0071, 0.743, 0.5372], ["O", 0.0228, 0.6286, 0.6271], ["O", 0.1721, 0.4152, 0.6391], ["O", 0.539, 0.7591, 0.9434], ["O", 0.2038, 0.4681, 0.9477], ["Zn", 0.3473, 0.6361, 0.5203], ["Zr", 0.9158, 0.3305, 0.9089], ["Zr", 0.6073, 0.2078, 0.9048], ["O", 0.0387, 0.2187, 0.7518], ["O", 0.8284, 0.9341, 0.6866], ["O", 0.7275, 0.9782, 0.8566], ["Zr", 0.1872, 0.8439, 0.7395], ["O", 0.1308, 0.4053, 0.8031], ["Zr", 0.4724, 0.4261, 0.8522], ["O", 0.3345, 0.2151, 0.6221], ["O", 0.8706, 0.861, 0.9842], ["O", 0.7827, 0.215, 0.9172], ["O", 0.3521, 0.3403, 0.9858], ["Zr", 0.706, 0.3342, 0.6799], ["O", 0.2083, 0.6783, 0.7806], ["O", 0.1294, 0.6205, 0.4507], ["O", 0.9955, 0.4299, 0.5706], ["O", 0.2024, 0.2477, 0.4847], ["O", 0.314, 0.2365, 0.7132], ["O", 0.7519, 0.3323, 0.7444], ["Zr", 0.3514, 0.0301, 0.8359], ["O", 0.199, 0.1197, 0.8757], ["Zr", 0.0078, 0.3204, 0.6236], ["O", 0.6161, 0.1777, 0.5825], ["Zr", 0.3142, 0.7366, 0.8347], ["O", 0.3719, 0.3823, 0.4535], ["Zn", 0.4545, 0.8278, 0.604], ["O", 0.7815, 0.2584, 0.4963], ["O", 0.2814, 0.899, 0.7931], ["Zr", 0.7407, 0.2897, 0.5596], ["Zr", 0.5974, 0.8919, 0.8967], ["O", 0.9456, 0.7605, 0.8072], ["O", 0.5945, 0.4099, 0.9049], ["O", 0.1501, 0.6402, 0.8595], ["O", 0.6967, 0.7364, 0.8723], ["Zn", 0.5546, 0.6227, 0.6655], ["Zn", 0.0734, 0.6052, 0.5665], ["O", 0.4732, 0.7062, 0.5602], ["Zr", 0.6255, 0.6203, 0.5347], ["O", 0.3868, 0.9865, 0.6098], ["Zn", 0.1286, 0.607, 0.9185], ["O", 0.5447, 0.054, 0.6865], ["O", 0.8509, 0.4954, 0.8912], ["Zr", 0.3378, 0.3655, 0.6661], ["O", 0.5331, 0.2023, 0.9629], ["O", 0.8667, 0.8733, 0.4561], ["O", 0.501, 0.9376, 0.4834], ["O", 0.6488, 0.5218, 0.8283], ["Zr", 0.8383, 0.5686, 0.6324], ["O", 0.0947, 0.325, 0.8843], ["Zr", 0.8991, 0.0382, 0.6341], ["Zr", 0.5007, 0.1304, 0.6295], ["O", 0.7208, 0.7077, 0.4888]]}, "definitions": "The barrier for holes is the channel's valence edge less the insulator's, and that for electrons is the insulator's conduction edge less the channel's. By our own rule, the glass's valence edge passes over one filled level for every 20 anions, which in oxides usually puts it 0.2 to 0.7 eV under the highest, and with nitrogen can put it further. Its conduction edge passes over up to as many empty levels that are spread over fewer than ten atoms.", "run_times": ["r²SCAN and HSE06 on the channel's crystal in our DFT code (8 atoms): 26 s on 16 vCPUs (Intel Xeon).", "melt, quench and vibrations of the glass with PET-MAD, 6 runs (109 atoms): 2,096 to 2,521 s each on 4 vCPUs (AMD EPYC).", "r²SCAN relaxation of the glass in our DFT code, 6 runs (109 atoms): 171 to 1,187 s each on 16 vCPUs (AMD EPYC, Intel Xeon).", "levels of the glass in our DFT code, once with HSE06 and twice with dielectric-dependent PBE0, 6 runs (109 atoms): 314 to 492 s each on 16 vCPUs (AMD EPYC, Intel Xeon).", "melt and quench of the insulator on the channel with PET-MAD, 10 runs (221 atoms): 831 to 1,867 s each on 16 vCPUs (AMD EPYC, Intel Xeon).", "r²SCAN relaxation of the stack in our DFT code, 10 runs (221 atoms): 110 to 210 s each on 16 vCPUs (AMD EPYC, Intel Xeon)."]}